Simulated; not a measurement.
{"formula": "YMgAu2Al2", "space_group": "P-3m1", "property": "Mössbauer parameters", "of": {"nucleus": "197Au"}, "method": {"name": "r²SCAN", "program": "dft", "known_error": "Those of linear gold(I) were 11 to 38% too small, and those of square-planar gold(III) up to 1.9 mm/s off, most of all where the measured one is near zero."}, "notes": ["Spin–orbit coupling is left out, which can move the gradients at and beside Au. In our tests it moved some heavy elements' by next to nothing, and Bi's in Bi₂Se₃ by over half.", "The line was fitted to shifts from −1.47 to +2.45 mm/s, so one outside that range may be further off."], "values": {"sites": {"Au": {"isomer_shift_mm_per_s": null, "quadrupole_splitting_mm_per_s": 2.02, "Vzz_1e21_V_per_m2": 19.0, "asymmetry": 0, "Vzz_axis": "along c"}}}, "structure": {"cell": {"a": 4.424, "c": 6.861}, "sites": [["Y", "1a", 0, 0, 0], ["Mg", "1b", 0, 0, 0.5], ["Au", "2d", "1/3", "2/3", 0.2804], ["Al", "2d", "1/3", "2/3", 0.7038]], "relaxed_in": "r²SCAN", "starting_structure": "a calculated one from the Alexandria database"}, "ground_state": {"method": "r²SCAN", "program": "dft", "energy_above_hull_meV_per_atom": 21, "magnetic_order": "none"}, "notes_on_the_results": {"notes": ["The parameters are for atoms at rest. Velocities are for the γ ray of 77.3 keV. The splitting has the sign of eQVzz, for the ground level's tabulated quadrupole moment Q of +547 mb (Stone, IAEA, INDC(NDS)-0833, 2021).", "At Au the isomer shift comes out as +5.33 mm/s.", "By Löwdin's projections in the DFT code, Au's d orbitals hold 9.59 electrons, and dxy + dx²−y² − (dxz + dyz)/2 − dz² is −0.04, with z along the axis of Vzz. These counts move charge from anions to cations, so they compare only between sites with like neighbours, and to about 0.03 electron. A positive imbalance makes Vzz more positive, but uneven p orbitals, which aren't counted, often outweigh it.", "The isomer shift is against a source in Pt, from the density at the nucleus by a straight line that is fitted to the measured shifts of 12 sites. It misses those by nearly a fifth of their range, so the shift isn't given as a value."]}, "run_times": {"this_property": ["r²SCAN single point with electric field gradients (6 atoms, 3,600 k-points): 40 s on 4 vCPUs (Intel Xeon).", "r²SCAN single point with electric field gradients on a coarser k-mesh as a check (6 atoms, 2,250 k-points): 56 s on 4 vCPUs (Intel Xeon).", "r²SCAN single point (6 atoms, 847 k-points): 11 s on 4 vCPUs (AMD EPYC).", "Together these used 7.1 vCPU-minutes."]}}